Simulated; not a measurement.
{"property": "charge levels of a point defect", "host": "wurtzite ZnO", "formula": "ZnO", "space_group": "P6_3mc", "defect": "Cu on a site of Zn", "symbol": "Cu_Zn", "method": "The defects' values and the gaps are calculated by DFT, and not measured. The main ones are the hybrid HSE06's, with PBE0's and r²SCAN's beside them where those were obtained. The program is the DFT code, a plane-wave PAW code, at 420 eV, with one mean-value k-point in each supercell. In every functional the cell is held at r²SCAN's lattice, and the host's sites and the distances between them are r²SCAN's. At each charge r²SCAN relaxed many starts in the small cell (sites, bonds made or broken, spins and random moves), and the best of those in the main cell. HSE06 then relaxed the best few at the charges that might be stable, with further starts where a carrier might settle on one atom. PBE0, whose gap is wider, relaxed HSE06's lowest states again. Charged cells have Kumagai and Oba's correction (Phys. Rev. B 89, 195205), by our own code, with the static permittivity. Band edges are the perfect crystal's in the same functional, a hybrid's from a coarse mesh plus r²SCAN's change to a fine one, and they aren't shifted to the measured gap. As a check of the size, r²SCAN's lowest structures were relaxed again in the large cell. There is no spin–orbit coupling, dispersion term or vibrational energy. Each run's spin is collinear and fixed. Open shells with no net spin were tried only on dangling bonds in a covalent crystal, or where some moments had turned over by themselves. Holes on separate anions were mostly tried only with parallel spins, so their net spin is undecided.", "known_error": "Against 60 measured levels of pairs, most of them in Si and none a deep one in an oxide, this method's HSE06 missed by 0.09 eV on average and by at most 0.42, so close levels or spins may be in the wrong order, and 14 of the 60 came out metastable or at or beyond a band's edge. Against 18 measured binding energies HSE06 missed by 0.21 eV on average and by at most 0.74, nearly always binding too strongly. Other functionals' values weren't checked against measurements. Levels in wide-gap oxides and nitrides are probably less sure, since they move with the share of exact exchange. The large cell moved about 95% of r²SCAN's levels and bindings by 0.09 eV or less, though it tends to move a layered host's further. Searching 61 defects again, with three times the random moves, found a lower state in HSE06 for 5 of them, by 0.2 to 0.5 eV, and at 7 of 183 stable charges.", "definitions": "Each charge has the lowest sites, shape and spin that were found for it, so a level may join states on unlike sites. Levels are thermodynamic. Stable charges, structures and unlabelled values are HSE06's. A level at or just beyond an edge is of a localised state, and may lie inside the real gap, above all where HSE06's is too narrow. Another functional's values are for the same charges, from its own valence band, and may lie outside its own gap. They're left out where no such state was obtained in it, or its lowest isn't counted. A state isn't counted if a carrier has over 30% of its weight spread on the far half of the atoms, so shallow, hydrogen-like levels are missing, and such a donor or acceptor shows as charged across the gap. Nor is one in which the host breaks down at an extreme charge, by joining its anions with more holes than the parts bring or by further atoms leaving their sites, though most that have a milder charge's shape do count, as do most pairs with v_O at +2. Such states weren't searched in full. A state's energy is its cell's less the perfect cell's, with its electrons exchanged at the valence band's top and no reservoir for its atoms. Its nearest atoms are in Å from its middle. An atom's moment is the spin in its share of the cell, which can be a neighbour's dangling bond's. A small v is a vacancy.", "notes_with_values_in_HSE06_unless_they_name_another_method": [], "band_gap_eV": {"HSE06": 2.53, "PBE0": 3.21, "r2SCAN": 1.24}, "stable_charges_in_HSE06": [1, 0], "charge_transition_levels": [{"transition": "(+1/0)", "above_valence_band_eV": {"HSE06": 0.2, "PBE0": 0.55, "r2SCAN": 0.05, "r2SCAN_in_the_large_cell": 0.06}, "below_conduction_band_in_HSE06_eV": 2.33}], "levels_at_or_just_beyond_an_edge_in_HSE06": [{"transition": "(0/-1)", "above_valence_band_eV": {"HSE06": 2.79, "PBE0": 3.16, "r2SCAN": 1.64, "r2SCAN_in_the_large_cell": 1.6}, "below_conduction_band_in_HSE06_eV": -0.26, "below_conduction_band_in_PBE0_eV": 0.05}], "states": [{"method": "HSE06", "charge": 1, "stable_for_fermi_levels_eV": [0.0, 0.2], "net_spin_μB": 2, "structure": "One Cu lies on a 4-fold site of Zn, with 4 O at 1.88 to 1.91 Å. Its largest moments, in μB, are 1.02 on Cu, 0.26 on O, 0.26 on O, 0.21 on O and 0.11 on O.", "energy_eV": {"HSE06": -3303.078}, "of_which_Kumagai_Oba_correction_eV": 0.208, "nearest_atoms": ["Cu 0.00 0.00 0.00", "O 1.61 -0.80 -0.53", "O 0.04 1.81 -0.54", "O 0.04 0.05 1.89", "O -1.61 -0.85 -0.56"]}, {"method": "HSE06", "charge": 0, "stable_for_fermi_levels_eV": [0.2, 2.53], "net_spin_μB": 1, "structure": "One Cu lies on a 4-fold site of Zn, with 4 O at 1.89 to 2.01 Å. Its largest moments, in μB, are 0.81 on Cu and 0.10 on O.", "energy_eV": {"HSE06": -3302.881}, "of_which_Kumagai_Oba_correction_eV": 0, "nearest_atoms": ["Cu 0.00 0.00 0.00", "O 0.00 0.00 1.89", "O 1.63 -0.95 -0.64", "O -0.01 1.89 -0.65", "O -1.65 -0.94 -0.66"]}, {"method": "HSE06", "charge": -1, "stable_for_fermi_levels_eV": null, "net_spin_μB": 0, "structure": "One Cu lies on a 4-fold site of Zn, with 4 O at 2.06 to 2.12 Å.", "energy_eV": {"HSE06": -3300.094}, "of_which_Kumagai_Oba_correction_eV": 0.171}], "search": {"charges_tried": [-3, -2, -1, 0, 1, 2], "r2SCAN_relaxations_in_the_small_cell": 291, "r2SCAN_relaxations_in_the_main_cell": 20, "HSE06_relaxations": 12}, "host_crystal": {"lattice": "relaxed in r²SCAN", "primitive_cell_Å": ["3.2351 0.0000 0.0000", "-1.6176 2.8017 0.0000", "0.0000 0.0000 5.2112"], "atoms_Å": ["Zn 0.0000 1.8678 5.2096", "Zn 1.6176 0.9339 2.6040", "O 0.0000 1.8678 1.9767", "O 1.6176 0.9339 4.5823"], "static_permittivity_in_r2SCAN_xx_yy_zz": [8.8, 8.8, 9.7], "supercells": {"small": {"atoms": 72, "nearest_image_Å": 10}, "main": {"atoms": 140, "nearest_image_Å": 12.4, "matrix": [[2, 4, -1], [1, -3, -1], [-4, -3, -1]], "k_point": [0.23, -0.23, 0.25]}, "large": {"atoms": 280, "nearest_image_Å": 16}}}, "run_times": ["search of many r²SCAN relaxations, four at a time, in the small cell, 6 runs (72 atoms): 372 to 1,549 s each on 16 vCPUs (AMD EPYC).", "r²SCAN relaxation, in the main cell, 21 runs: 40 to 302 s each on 8 vCPUs (AMD EPYC).", "HSE06 band edges, in the primitive cell (4 atoms): 8 s on 32 vCPUs (AMD EPYC).", "r²SCAN band edges, in the primitive cell, 2 runs (4 atoms): 5 to 10 s each on 32 vCPUs (AMD EPYC).", "HSE06 relaxation, in the main cell, 13 runs: 5 to 51 s each on one H100.", "r²SCAN relaxation, in the large cell: 57 s on 32 vCPUs (AMD EPYC).", "r²SCAN relaxation, in the large cell, 3 runs: 8 to 12 s each on one H100.", "PBE0 relaxation, in the main cell, 4 runs: 5 to 12 s each on one H100.", "PBE0 band edges, in the primitive cell (4 atoms): 7 s on 32 vCPUs (AMD EPYC)."]}